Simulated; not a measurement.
{"formula": "Mo3Cr3B4", "space_group": "Amm2", "property": "altermagnetism and spin splitting", "method": {"name": "r²SCAN", "program": "dft", "known_error": "Its classing of a given order agreed with a second analysis for all 137 antiferromagnets in our tests, so it is as sure as the calculated order and structure."}, "notes": ["The remaining notes are on the crystal's structure and ground state.", "r²SCAN puts the magnetic metals Cr, Fe and Co too low in energy beside many of their compounds, so one that has been made can seem unstable, most of all where that element is among its competing phases.", "r²SCAN can give a metal moments that are too large, or that the real one lacks, and can choose the wrong order."], "caution": "The crystal's structure or ground state is in some doubt; see the notes after the results.", "structure": {"cell": {"a": 3.101, "b": 8.149, "c": 8.1}, "sites": [["Mo", "2a", 0, 0, 0], ["Mo", "4d", 0, 0.1775, 0.3261], ["Cr", "2a", 0, 0, 0.6472], ["Cr", "4e", 0.5, 0.2484, 0.5754], ["B", "2b", 0.5, 0, 0.2117], ["B", "2b", 0.5, 0, 0.4461], ["B", "4e", 0.5, 0.1111, 0.8178]], "relaxed_in": "r²SCAN", "starting_structure": "a calculated one from the Alexandria database"}, "values": {"is_altermagnet": false, "largest_spin_moment_within_a_sphere_μB": 1.78, "best_other_order_less_best_altermagnet_meV_per_magnetic_atom": -6.1}, "ground_state": {"method": "r²SCAN", "program": "dft", "energy_above_hull_meV_per_atom": 32, "magnetic_order": "antiferromagnetic"}, "notes_on_the_results": {"notes": ["In the calculated order, spins are opposed in all of the Cr1–Cr2 pairs at 2.62 Å and in none of the Cr1–Cr1 pairs at 3.10 Å. An element's sites are numbered as they come in the structure. The real crystal's pattern can be another.", "It isn't an altermagnet, since a translation takes one spin's atoms to the other's, which makes the two spins' bands the same at every k-point. Of the orders that were searched, the best altermagnet lies 6.1 meV per Cr higher. That compares the best order of each sort on the structure and k-points of the search's rougher runs, and so leaves out what each gains by relaxing.", "The remaining notes are on the crystal's structure and ground state.", "Learned potentials relaxed some other structures of this formula and put them higher, and DFT didn't calculate them, so one may still be lower."]}}